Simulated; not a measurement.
{"formula": "Sr2Pt4InSn3", "space_group": "P-4m2", "property": "orbital make-up of the electronic states", "method": {"name": "r²SCAN, with Löwdin's projections of the states", "program": "our DFT code", "known_error": "In our tests on 61 crystals, our DFT code and VASP agreed within 0.05 eV on a centre and 1 point on a share nine times in ten, but another choice of orbitals often changes a share by 10 to 60% of itself, and typically moves a centre by 0.1 eV, or by 0.3 for an early metal's d and 0.7 for a metal's p."}, "notes": ["Our DFT code projects the states on free atoms' orbitals, made orthogonal by Löwdin's method, and our own script averages over energy, so counts and shares are approximate.", "A shell's centre is the mean energy of the middle 80% of its filled states, over all its element's atoms, and its marks are the means around their 10% and 90% points. Its count includes its share of the bonds, so a formally empty shell has one too.", "Energies are from the Fermi level, and states are counted down to −12 eV, or −17 for In 5s, In 5p, Sn 5s and Sn 5p. A shell may have gaps between its marks, so its centre is a mean and needn't be a level. Weight in a distant band can pull a mark far out, and the centre too.", "Densities of states are of both spins, and are converged to about 5%, except beside narrow peaks and in dips. Those at the Fermi level are averaged over about 0.1 eV, so beside a steep edge they take in its tail.", "The rest of the states lies in shells that aren't named, such as most elements' outer s, or in no orbital, as between the atoms. Most metals' empty p shells aren't projected on, so their neighbours' counts and shares take in part of that weight.", "The empty d shell of Sr is projected on for the shares, and not for the counts.", "The d shell of Sr is wide enough to take in part of the neighbours' states, so its weight at the Fermi level can be too high.", "These states are calculated without spin–orbit coupling, which would split In 5p, Pt 5d and Sn 5p."], "values": {"filled_shells": {"Pt 5d": {"electrons_per_atom": 9.2, "centre_eV": -3.32, "lower_mark_eV": -4.8, "upper_mark_eV": -1.9}, "In 5s": {"electrons_per_atom": 1.3, "centre_eV": -5.78, "lower_mark_eV": -8.7, "upper_mark_eV": -1.4}, "In 5p": {"electrons_per_atom": 2.2, "centre_eV": -3.23, "lower_mark_eV": -7.8, "upper_mark_eV": -0.3}, "Sn 5s": {"electrons_per_atom": 1.5, "centre_eV": -7.79, "lower_mark_eV": -9.5, "upper_mark_eV": -2.0}, "Sn 5p": {"electrons_per_atom": 2.9, "centre_eV": -3.32, "lower_mark_eV": -5.7, "upper_mark_eV": -0.5}}, "states_at_the_fermi_level_per_eV_per_atom": 0.5, "mean_states_per_eV_per_atom_in_ranges_from_the_fermi_level": {"−1.5 to 0 eV": 0.47, "−0.3 to 0 eV": 0.53, "0 to 0.3 eV": 0.46, "0 to 1.5 eV": 0.39}, "shares_at_the_fermi_level_percent": {"Sn 5p": 31, "Pt 5d": 25, "Sr 4d": 19, "In 5p": 11, "Sn 5s": 3, "In 5s": 1, "the rest": 10}, "states_at_the_fermi_level_per_eV_per_atom_of_its_element": {"Sr 4d": 0.49, "Pt 5d": 0.31, "In 5s": 0.05, "In 5p": 0.54, "Sn 5s": 0.057, "Sn 5p": 0.53}}, "structure": {"cell": {"a": 4.648, "c": 10.736}, "sites": [["Sr", "2g", 0, 0.5, 0.2431], ["Pt", "1a", 0, 0, 0], ["Pt", "1b", 0.5, 0.5, 0], ["Pt", "2g", 0, 0.5, 0.6312], ["In", "1c", 0.5, 0.5, 0.5], ["Sn", "1d", 0, 0, 0.5], ["Sn", "2g", 0, 0.5, 0.8766]], "relaxed_in": "r²SCAN", "starting_structure": "a calculated one from the Alexandria database"}, "ground_state": {"method": "r²SCAN", "program": "our DFT code", "energy_above_hull_meV_per_atom": 7, "magnetic_order": "none"}, "notes_on_the_results": {"notes": ["Within 1.5 eV of the Fermi level the density of states, per eV and atom and averaged over about 0.1 eV, is highest (0.55) at −0.80 eV. Within 1.5 eV of the Fermi level it is lowest (0.33) at +1.30 eV."]}, "run_times": {"this_property": ["Our DFT code, r²SCAN single point with density of states, 2 runs (10 atoms, 256 k-points, 1,176-point k-mesh for the density of states): 39 to 42 s each on 16 vCPUs (AMD EPYC).", "Of these, the runs added for the analysis of the shells (methods run: r²SCAN) used 10 vCPU-minutes.", "Of these, the runs added for the analysis of the Fermi level (methods run: r²SCAN) used 11 vCPU-minutes.", "A calculation may also rest on runs that weren't added for it."]}}